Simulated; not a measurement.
{"formula": "CaCoN3", "space_group": "C2/m", "property": "Bader charges", "method": {"name": "r²SCAN, with Bader's analysis of the density", "program": "our DFT code", "known_error": "In our tests on over 100 crystals, our DFT code's and VASP's mean charges of an element differed by 0.01 e in the median, and by about 0.3 e at most, in perchlorates, where our DFT code's match a calculation with all the electrons."}, "notes": ["Sites are numbered by element in the order of the structure's list, and are given only where an element's atoms differ by 0.05 e or more.", "A Bader charge is not an oxidation state: in a salt it's usually smaller, and in an alloy it also counts how the atoms share the space.", "Our own script averages the atoms' charges, and gives any maximum of the density on a bond between two like atoms of a non-metal or metalloid to those atoms.", "The remaining notes are on the crystal's structure and ground state.", "r²SCAN can choose the wrong magnetic order, or give one to a crystal that really has none."], "caution": "The crystal's structure or ground state is in some doubt; see the notes after the results.", "structure": {"cell": {"a": 11.216, "b": 3.69, "c": 7.451, "beta": 107.27}, "sites": [["Ca", "4i", 0.1752, 0, 0.3034], ["Co", "4i", 0.4557, 0, 0.3474], ["N", "4i", 0.3524, 0, 0.9481], ["N", "4i", 0.3769, 0, 0.5298], ["N", "4i", 0.3906, 0, 0.1108]], "relaxed_in": "r²SCAN", "starting_structure": "a calculated one from the Open Quantum Materials Database"}, "values": {"mean_charges_e": {"Ca": 1.53, "Co": 0.77, "N": -0.77}, "charges_of_unlike_sites_e": {"N1": -0.38, "N2": -1.47, "N3": -0.45}, "mean_basin_volumes_Å3": {"Ca": 13.3, "Co": 14.6, "N": 15.2}}, "ground_state": {"method": "r²SCAN", "program": "our DFT code", "energy_above_hull_meV_per_atom": 29, "magnetic_order": "antiferromagnetic"}, "notes_on_the_results": {"notes": ["The remaining notes are on the crystal's structure and ground state.", "Without a U, the gap in r²SCAN of a compound with moments on an open d shell can be several times too narrow."]}, "run_times": {"this_property": ["Our DFT code, r²SCAN single point with Bader charges (20 atoms, 144 k-points, spin-polarised): 45 s on 16 vCPUs (AMD EPYC)."]}}